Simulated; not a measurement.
{"formula": "Ba2SbO4", "space_group": "I4/mmm", "property": "optical response and colour of a metal", "method": {"name": "r²SCAN", "program": "dft", "known_error": "In our tests on 21 metals, its reflectance near 633 nm missed the measured one by 4 percentage points in the median, but by 19 to 28 in copper, TiN and AuAl₂, and in an earlier test by 38 in VN."}, "notes": ["The spectrum is that of independent particles, without local fields or spin–orbit coupling. The free electrons' damping isn't calculated, but taken as 0.1 eV. The transitions between bands are smeared by 0.1 eV, and their lifetimes, which would smooth peaks and dips, are left out.", "A reflectance is a flat surface's at normal incidence, and the colour is that of its mirror reflection in daylight. They and ε are means over polarisations. The film is free-standing and has that mean ε, and the sunlight is AM1.5G. The sphere is far smaller than the wavelength, and a value for a range is a mean over photon energy. The dip is the lowest clear local minimum from 390 to 750 nm, and its place is only rough.", "The lowest plasmon is taken as the first energy at which ε₁ rises through zero with an ε₂ under 2, or under 5 if that zero is sharp. The strongest peak of energy loss can lie far higher."], "caution": "The crystal's structure or ground state is in some doubt; see the notes after the results.", "values": {"unscreened_plasma_energy_of_free_electrons_eV": 2.99, "least_unscreened_plasma_energy_over_polarisations_eV": 0.2, "polarisation_of_plasmon_and_onset": "across c", "lowest_plasmon_eV": 1.79, "interband_onset_eV": 4.32, "width_of_clear_window_above_plasmon_eV": 2.53, "reflectance_percent": {"450 nm": 10, "550 nm": 7, "633 nm": 6, "650 nm": 7}, "permittivity_at_633_nm": {"ε1": 2.3, "ε2": 0.12}, "dip_in_reflectance": {"wavelength_nm": 610, "reflectance_percent": 5}, "interband_ε2": {"0.5 eV": 0.0, "0.75 eV": 0.0, "1 eV": 0.0, "1.25 eV": 0.0, "1.5 eV": 0.0, "2 eV": 0.0, "3 eV": 0.12, "5 eV": 2.0}, "colour_CIELAB": {"L*": 31, "a*": 0, "b*": -11, "C*": 11}, "sunlight_absorbed_by_an_opaque_piece_percent": 64, "daylight_through_a_10_nm_film_percent": 98, "width_of_hyperbolic_range_eV": 1.43, "absorption_of_a_small_sphere_in_water_um2_per_um3": {"400 to 700 nm": 1.3, "700 to 1350 nm": 27}, "mean_interband_ε2_from_800_to_2500_nm": 0.0}, "structure": {"cell": {"a": 4.235, "c": 13.453}, "sites": [["Ba", "4e", 0, 0, 0.3533], ["Sb", "2a", 0, 0, 0], ["O", "4c", 0, 0.5, 0], ["O", "4e", 0, 0, 0.1602]], "relaxed_in": "r²SCAN", "starting_structure": "a calculated one from the Alexandria database"}, "ground_state": {"method": "r²SCAN", "program": "dft", "energy_above_hull_meV_per_atom": 115, "magnetic_order": "none"}, "notes_on_the_results": {"notes": ["The free electrons' plasma energy is 2.99 eV (3.7 across c and 0.2 along c). The plasmon is given for light polarised across c, where the crystal conducts best. With the transitions between bands, the lowest plasmon lies at 1.79 eV, where that polarisation's ε₁ rises through zero and ε₂, with the free electrons' part, is 0.23. By axis, the lowest plasmons are: 1.79 eV across c and none under 8 eV along c.", "Up to 8 eV, the mean ε₂ of the transitions between bands has local peaks of 0.30 at 2.8 eV, 3.0 at 4.5 eV and 5.5 at 6.6 eV. For light polarised across c, the ε₂ of the transitions between bands first reaches 1 at 4.32 eV. It stays under 1 from the plasmon up to 4.32 eV, which is a clear window of 2.53 eV.", "At 633 nm, by axis, ε is 0.76 + 0.18i across c and 5.3 + 0.00i along c. Depending on the polarisation, it reflects 1% across c and 15% along c, a contrast of 15 points by the unrounded values.", "Between 0.5 and 5 eV, a small sphere of it in water absorbs with its most prominent peak at 1.32 eV, where its cross-section for each volume is 163 μm² per μm³ and ε is −3.5 + 0.58i for the polarisation that absorbs most. The sphere's plasmon needs ε₁ near −3.5 and a small ε₂.", "From 0.3 eV, the lowest energy that is looked at, to 1.73 eV the crystal is hyperbolic: ε₁ is negative for one polarisation and positive for another, and in both larger in size than ε₂. The loss matters least at 1.04 eV, where ε is −8.2 + 1.2i across c and 4.9 + 0.00i along c. Its upper end is set by the negative ε₁, and just beyond it ε is −0.23 + 0.25i across c.", "The remaining notes are on the crystal's structure and ground state.", "By the formula's charges, its Sb has a partly filled s shell, so in the real crystal those ions may split into two valences and open a gap. In our tests BaBiO₃, SrBiO₃ and BiO₂ were metals with one Bi site, but had gaps in lower forms with two."]}, "run_times": {"this_property": ["r²SCAN single point with independent-particle optics (7 atoms, 512 k-points, 77 bands, k·p interpolation between the k-points): 60 s on 4 vCPUs (Intel Xeon)."]}}